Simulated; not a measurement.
{"material": "amorphous SiO₂/largely crystalline HfO₂ with an oxide layer of 75% Ti and 25% Ce", "family": "dipole layers between amorphous silica and largely crystalline hafnia", "design": {"dopant": "Ti", "codopant": "Ce", "share": 25}, "added_cations_1e14_per_cm2": {"Ce": 1.81, "Ti": 5.44}, "method": "Learned potentials made this structure. NEP89 quenched the two films, and PET-MAD relaxed them, and then, with every mass set to 25 u, melted the middle of the stack at 5000 K, held it at 3200 K for 4.5 ps, cooled it to 1400 K in 9 ps and then to 100 K, and relaxed it. r²SCAN at 500 eV (PAW, Γ point, dipole correction) then relaxed it for up to 12 steps, towards 0.12 eV/Å. Atoms tagged 0 stayed where the potentials put them, and those tagged 2 moved as one body. The undoped stacks' and crystalline oxides' values were calculated beforehand in the DFT code, with the same PAW files. A threshold shift is the vacuum step of a blank, which is the same stack with a layer of HfO₂, less this stack's.", "check_against_measurements": "This method missed its check: for six elements, differences between mean shifts were 0.32 V off, where 0.25 was allowed and predicting no change gives 0.44. That supports a large change's direction, and not its size. The other quantities are unchecked. No measured shift was compared for Ce. Measured with Ti alone, in other stacks: about +0.25 V for 1 nm of its oxide (Maeng et al., Applied Physics Letters 96, 082905, 2010).", "limits": "There is no silicon channel, gate metal or fixed charge, and the layer was put at the interface by hand. The potentials have no explicit long-range electrostatics. PET-MAD's energies favour large dipoles more than r²SCAN's do, so it probably exaggerates differences between layers. The slab's free faces can set its gap. The melt's height is fixed by an assumed volume for each oxide, which the added thickness mostly repeats.", "note": "This is one small glass. Its step scatters from glass to glass by 0.6 to 1.2 V, depending on the layer, so only the mean of many is a prediction. A state's shares are as the DFT code divides it among the atoms, and another division would give other shares.", "zero_of_the_shifts": "The blank only adds HfO₂ to HfO₂, which should shift nothing, yet its vacuum step lies 0.26 ± 0.05 V from that of the stack with no layer, for an unknown cause. So the zero of these shifts is unsure by about that much, and those from the blank were mostly more negative than the measured ones.", "threshold_shift_of_all_cells_V": {"mean": -0.278, "standard_error": 0.061, "cells": 122, "mean_from_the_stack_with_no_layer": -0.015}, "r2SCAN": {"vacuum_step_hafnia_less_silica_eV": -1.728, "slab_gap_eV": 1.659, "highest_filled_state_shares": {"O": 0.95, "Si": 0.03, "Hf": 0.0, "Ce": 0.01, "Ti": 0.01}, "lowest_empty_state_shares": {"O": 0.04, "Si": 0.0, "Hf": 0.0, "Ce": 0.96, "Ti": 0.0}, "threshold_shift_V": 0.583, "largest_force_left_eV_per_angstrom": 0.102, "dopants": {"Ce": {"effective_coordination_number": 4.37, "oxygen_bond_angstrom": 2.216, "share_of_its_oxygens_on_Si": 0.6, "share_of_its_oxygens_on_Hf": 0.1}, "Ti": {"effective_coordination_number": 4.39, "oxygen_bond_angstrom": 1.887, "share_of_its_oxygens_on_Si": 0.48, "share_of_its_oxygens_on_Hf": 0.45}}, "Si_O_Si_bridges": 38, "oxygens_on_one_Si": 20, "O_O_bonds": 0}, "structure_from_the_learned_potentials": {"cell_angstrom": [10.5, 10.5, 29.0], "elements": "O O O O O O O O O Si O O Si Si O Si Si Si O O O O O O O Si O O O O O Si O O O O O O O O O O Si Si Si O Si O O O Si O O O Si Si O O Si Si Si O Si O Si Si O O Si O Si Si O Hf O O Hf Hf Hf O O Hf Hf O O O O Hf O O O O Hf Hf Hf Hf Hf O O O O Hf Hf O O O Hf O Hf O O O Hf Hf O O Hf O O Hf O Hf O O O Hf Hf O O O O O O Hf O O O O O O O O O O Ce O O Ce Ti O O Ti O O O O Ti Ti O O O O Ti O Ti O O O", "tags": "011011101101010001010010001001110010000111001101111111010001000001001111211122121221111211221111112221122222122211212222221212211111221222121111111111111111111111111111", "positions_angstrom": [[2.528, 2.356, 7.695], [1.638, 1.454, 12.447], [6.567, 0.576, 12.115], [9.384, 2.866, 5.422], [9.821, 2.405, 11.436], [1.333, 4.023, 11.927], [3.615, 3.659, 16.441], [5.701, 1.542, 8.08], [5.212, 2.06, 10.633], [1.447, 7.486, 9.869], [9.777, 0.232, 5.692], [0.912, 6.027, 10.369], [1.121, 2.605, 8.469], [7.262, 0.488, 15.534], [4.651, 5.591, 5.152], [5.046, 5.304, 8.306], [5.757, 1.38, 6.467], [9.136, 8.904, 9.518], [10.267, 6.33, 7.507], [2.609, 7.684, 14.403], [6.161, 8.542, 7.81], [0.676, 4.146, 8.312], [3.01, 1.066, 14.686], [8.3, 8.687, 6.14], [2.06, 7.514, 8.293], [2.782, 2.344, 6.076], [6.784, 4.807, 15.137], [6.246, 7.569, 5.367], [6.214, 5.723, 7.275], [9.464, 4.996, 12.376], [0.089, 8.401, 10.016], [0.483, 5.426, 11.844], [2.756, 3.814, 5.388], [6.211, 10.37, 5.993], [7.604, 2.606, 9.657], [10.495, 1.789, 7.627], [9.468, 9.701, 8.146], [2.093, 6.323, 5.983], [4.251, 1.66, 5.854], [5.88, 8.978, 10.398], [1.408, 2.157, 9.97], [7.975, 7.712, 9.397], [6.706, 8.83, 6.313], [8.045, 3.649, 6.008], [2.398, 0.346, 13.315], [9.599, 8.484, 13.566], [3.29, 5.213, 5.971], [7.193, 8.491, 12.388], [8.372, 1.695, 15.377], [5.271, 6.606, 9.37], [3.834, 8.025, 15.404], [5.465, 4.02, 9.114], [8.414, 9.958, 10.536], [4.901, 2.552, 13.2], [1.117, 7.121, 7.022], [5.965, 2.118, 12.068], [1.428, 1.684, 5.427], [7.371, 4.934, 5.18], [9.78, 4.975, 8.274], [0.941, 2.515, 11.474], [6.162, 5.963, 5.669], [6.855, 2.518, 6.032], [9.676, 9.382, 6.575], [8.59, 4.231, 7.448], [10.389, 1.69, 5.996], [6.336, 7.866, 9.24], [3.717, 4.89, 7.501], [0.492, 8.458, 6.33], [7.033, 9.738, 11.358], [9.125, 4.903, 9.763], [6.025, 2.528, 9.318], [8.019, 8.526, 13.8], [3.588, 8.95, 23.848], [7.05, 4.132, 18.621], [0.31, 2.698, 19.42], [5.073, 8.385, 14.383], [1.839, 2.549, 23.418], [1.84, 7.798, 23.415], [1.837, 1.386, 19.726], [7.091, 6.509, 23.784], [3.514, 0.166, 20.211], [3.588, 5.134, 22.317], [5.34, 7.797, 23.416], [1.924, 0.15, 18.101], [0.109, 7.856, 19.965], [2.678, 7.926, 10.798], [0.438, 9.118, 16.344], [0.093, 10.384, 22.317], [0.04, 5.38, 20.125], [5.211, 0.128, 18.38], [0.087, 3.699, 23.841], [5.338, 9.264, 22.028], [1.892, 6.627, 19.709], [8.886, 1.528, 19.683], [5.273, 6.726, 19.738], [8.815, 6.882, 19.741], [4.411, 2.384, 15.071], [7.063, 5.353, 20.207], [0.09, 6.51, 23.784], [3.591, 1.259, 23.79], [1.84, 4.013, 22.026], [5.266, 1.605, 19.654], [3.586, 9.266, 18.54], [8.842, 9.268, 22.024], [1.842, 1.287, 21.836], [8.843, 6.539, 21.83], [8.839, 2.547, 23.411], [0.09, 8.951, 23.842], [6.895, 9.309, 18.53], [7.087, 3.698, 23.837], [5.336, 1.285, 21.83], [7.091, 1.258, 23.781], [0.133, 9.252, 18.435], [10.475, 4.371, 18.297], [5.339, 6.536, 21.832], [7.28, 0.15, 20.045], [5.338, 2.548, 23.411], [8.839, 4.016, 22.023], [8.845, 1.288, 21.828], [0.089, 5.133, 22.316], [1.842, 6.535, 21.832], [7.09, 10.382, 22.315], [5.283, 8.114, 18.175], [3.59, 3.7, 23.843], [7.406, 10.172, 16.873], [7.088, 5.133, 22.316], [3.59, 10.382, 22.321], [0.107, 0.136, 20.182], [10.116, 3.817, 16.303], [7.017, 7.842, 20.032], [4.462, 6.624, 15.968], [1.9, 5.066, 18.226], [1.842, 9.262, 22.024], [8.841, 7.8, 23.412], [8.788, 8.41, 18.32], [3.589, 6.508, 23.787], [0.09, 1.258, 23.787], [5.337, 4.014, 22.021], [8.68, 2.934, 18.13], [7.09, 8.949, 23.841], [7.09, 2.655, 20.026], [3.595, 7.887, 20.054], [3.389, 9.256, 16.382], [9.549, 0.607, 17.982], [4.156, 7.991, 12.308], [5.028, 6.137, 13.082], [3.617, 5.357, 20.149], [8.864, 5.106, 14.732], [5.79, 6.35, 14.683], [5.834, 1.224, 15.526], [3.518, 10.025, 12.527], [0.65, 7.739, 14.242], [7.562, 7.16, 14.577], [5.479, 2.927, 18.115], [5.336, 5.342, 18.217], [1.344, 9.873, 14.097], [8.531, 3.569, 10.955], [3.824, 4.164, 18.146], [7.152, 3.237, 12.165], [7.568, 9.94, 14.377], [8.734, 5.518, 18.184], [10.322, 6.499, 15.276], [1.645, 10.34, 15.951], [1.878, 8.054, 18.272], [9.649, 1.973, 16.598], [0.757, 1.418, 16.047], [0.967, 6.597, 12.849], [3.385, 2.669, 19.358]]}, "structure_after_r2SCAN": {"cell_angstrom": [10.5, 10.5, 29.0], "elements": "O O O O O O O O O Si O O Si Si O Si Si Si O O O O O O O Si O O O O O Si O O O O O O O O O O Si Si Si O Si O O O Si O O O Si Si O O Si Si Si O Si O Si Si O O Si O Si Si O Hf O O Hf Hf Hf O O Hf Hf O O O O Hf O O O O Hf Hf Hf Hf Hf O O O O Hf Hf O O O Hf O Hf O O O Hf Hf O O Hf O O Hf O Hf O O O Hf Hf O O O O O O Hf O O O O O O O O O O Ce O O Ce Ti O O Ti O O O O Ti Ti O O O O Ti O Ti O O O", "tags": "011011101101010001010010001001110010000111001101111111010001000001001111211122121221111211221111112221122222122211212222221212211111221222121111111111111111111111111111", "positions_angstrom": [[2.528, 2.356, 7.695], [1.667, 1.32, 12.459], [6.622, 0.478, 12.156], [9.384, 2.866, 5.422], [9.876, 2.36, 11.461], [1.468, 3.899, 11.908], [3.88, 3.342, 16.524], [5.701, 1.542, 8.08], [5.297, 2.031, 10.666], [1.475, 7.462, 9.87], [9.777, 0.232, 5.692], [1.003, 5.99, 10.412], [1.121, 2.605, 8.469], [7.429, 0.096, 15.502], [4.651, 5.591, 5.152], [5.046, 5.304, 8.306], [5.757, 1.38, 6.467], [9.158, 8.877, 9.502], [10.267, 6.33, 7.507], [2.875, 7.628, 14.385], [6.161, 8.542, 7.81], [0.676, 4.146, 8.312], [3.094, 0.897, 14.704], [8.3, 8.687, 6.14], [2.06, 7.514, 8.293], [2.782, 2.344, 6.076], [7.064, 4.686, 15.115], [6.246, 7.569, 5.367], [6.214, 5.723, 7.275], [9.646, 4.953, 12.422], [0.096, 8.34, 10.002], [0.666, 5.331, 11.879], [2.756, 3.814, 5.388], [6.211, 10.37, 5.993], [7.641, 2.601, 9.641], [10.495, 1.789, 7.627], [9.468, 9.701, 8.146], [2.093, 6.323, 5.983], [4.251, 1.66, 5.854], [5.925, 8.933, 10.431], [1.416, 2.087, 9.952], [7.994, 7.693, 9.366], [6.706, 8.83, 6.313], [8.045, 3.649, 6.008], [2.445, 0.214, 13.326], [9.868, 8.171, 13.391], [3.29, 5.213, 5.971], [7.393, 8.367, 12.3], [8.458, 1.384, 15.578], [5.285, 6.599, 9.377], [4.121, 7.904, 15.388], [5.472, 4.01, 9.112], [8.457, 9.949, 10.516], [5.041, 2.433, 13.276], [1.117, 7.121, 7.022], [6.068, 2.036, 12.091], [1.428, 1.684, 5.427], [7.371, 4.934, 5.18], [9.78, 4.975, 8.274], [0.999, 2.406, 11.474], [6.162, 5.963, 5.669], [6.855, 2.518, 6.032], [9.676, 9.382, 6.575], [8.59, 4.231, 7.448], [10.389, 1.69, 5.996], [6.355, 7.854, 9.233], [3.717, 4.89, 7.501], [0.492, 8.458, 6.33], [7.11, 9.665, 11.366], [9.156, 4.9, 9.778], [6.051, 2.522, 9.32], [8.292, 8.33, 13.656], [3.846, 8.611, 23.906], [7.307, 3.832, 18.707], [0.592, 2.362, 19.406], [5.331, 8.268, 14.34], [2.097, 2.211, 23.476], [2.098, 7.46, 23.474], [2.096, 1.071, 19.793], [7.349, 6.17, 23.842], [3.776, -0.17, 20.259], [3.846, 4.796, 22.375], [5.597, 7.459, 23.474], [2.156, -0.138, 18.152], [0.376, 7.535, 20.012], [2.697, 7.938, 10.795], [0.69, 8.856, 16.379], [0.351, 10.046, 22.375], [0.286, 5.046, 20.178], [5.493, -0.168, 18.426], [0.345, 3.361, 23.899], [5.596, 8.926, 22.086], [2.144, 6.313, 19.751], [9.12, 1.198, 19.759], [5.528, 6.422, 19.794], [9.069, 6.566, 19.801], [4.601, 2.082, 15.117], [7.315, 5.044, 20.279], [0.348, 6.172, 23.842], [3.849, 0.921, 23.848], [2.098, 3.675, 22.084], [5.531, 1.274, 19.727], [3.841, 8.96, 18.591], [9.1, 8.93, 22.082], [2.1, 0.948, 21.894], [9.101, 6.201, 21.888], [9.097, 2.209, 23.469], [0.348, 8.613, 23.9], [7.164, 8.994, 18.541], [7.344, 3.36, 23.895], [5.594, 0.947, 21.888], [7.348, 0.92, 23.839], [0.379, 8.943, 18.49], [10.734, 4.066, 18.339], [5.597, 6.198, 21.89], [7.528, -0.174, 20.095], [5.596, 2.21, 23.469], [9.097, 3.678, 22.081], [9.103, 0.95, 21.886], [0.347, 4.795, 22.374], [2.1, 6.197, 21.891], [7.348, 10.043, 22.373], [5.528, 7.814, 18.243], [3.847, 3.362, 23.902], [7.49, 9.573, 16.704], [7.346, 4.795, 22.374], [3.847, 10.044, 22.38], [0.358, -0.182, 20.222], [10.243, 3.565, 16.34], [7.27, 7.536, 20.066], [4.724, 6.481, 15.911], [2.14, 4.771, 18.278], [2.1, 8.924, 22.082], [9.099, 7.462, 23.47], [9.055, 8.081, 18.373], [3.847, 6.17, 23.846], [0.348, 0.92, 23.846], [5.595, 3.676, 22.08], [8.94, 2.644, 18.245], [7.348, 8.611, 23.899], [7.341, 2.339, 20.106], [3.837, 7.562, 20.106], [3.651, 9.068, 16.426], [9.617, 0.249, 18.036], [4.183, 7.87, 12.306], [5.226, 6.024, 13.028], [3.883, 5.018, 20.19], [9.106, 4.964, 14.751], [6.024, 6.219, 14.593], [5.982, 0.811, 15.439], [3.592, 9.918, 12.549], [0.883, 7.589, 14.248], [7.811, 7.001, 14.473], [5.739, 2.621, 18.202], [5.602, 5.042, 18.263], [1.429, 9.714, 14.127], [8.592, 3.524, 10.938], [4.105, 3.841, 18.24], [7.254, 3.158, 12.182], [7.994, 9.788, 14.242], [8.978, 5.211, 18.255], [10.557, 6.353, 15.305], [1.857, 10.126, 16.014], [2.135, 7.757, 18.316], [9.787, 1.701, 16.705], [0.923, 1.152, 16.198], [1.319, 6.382, 12.923], [3.649, 2.336, 19.434]]}, "run_times": ["melt and quench of 2 cells with the learned potential PET-MAD, 64 runs (168 atoms): 2,931 to 5,860 s each on 4 vCPUs (AMD EPYC).", "r²SCAN relaxation, 128 runs (168 atoms): 215 to 11,271 s each on 16 vCPUs (AMD EPYC, Intel Xeon).", "HSE06 single point, 4 runs (168 atoms): 455 to 694 s each on 16 vCPUs (AMD EPYC)."]}